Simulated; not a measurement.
{"formula": "Ni2RuRh", "space_group": "Cm", "property": "magnetocrystalline anisotropy and orbital moments", "method": {"name": "r²SCAN with spin–orbit coupling, in the projected form, by second variation, summed by tetrahedra, without the spins' canting", "program": "dft", "known_error": "On 20 ferromagnetic metals in our tests, given their measured structures and orders, it had the measured easy direction for 16 and the anisotropy constant within a factor of two for 10, but another order can reverse its sign. r²SCAN has no unique form for spins that can tilt. On 60 random magnets with small cells, in the DFT code but with smearing, older PAW data and coarser k-meshes, the spin–orbit part in its multicollinear form, which we trust less, differed from the projected form's by a median of 21%, and had the other sign for 6."}, "notes": ["The anisotropy is for 0 K, and includes the dipolar energy. We haven't tested the orbital moments against measurements."], "caution": "The crystal's structure or ground state is in some doubt; see the notes after the results.", "values": {"anisotropy_constant_MJ_per_m3": 0.027, "anisotropy_energy_meV_per_magnetic_atom": 0.004, "easy_axis": "[−0.57 0 1]", "hard_axis": "b", "direction_is_clear_of_the_k_point_error": false, "orbital_moments_μB": {"spins along [−0.57 0 1]": {"Ni1": 0.022, "Ni2": 0.023, "Ru": 0.002, "Rh": 0.003}, "spins along [0.48 0 1]": {"Ni1": 0.023, "Ni2": 0.026, "Ru": 0.004, "Rh": 0.004}}}, "structure": {"cell": {"a": 8.586, "b": 2.617, "c": 4.387, "beta": 100.52}, "sites": [["Ni", "2a", 0, 0, 0], ["Ni", "2a", 0.2542, 0, 0.769], ["Ru", "2a", 0.5047, 0, 0.5115], ["Rh", "2a", 0.7525, 0, 0.266]], "relaxed_in": "r²SCAN", "starting_structure": "a calculated one from the Alexandria database"}, "ground_state": {"method": "r²SCAN", "program": "dft", "energy_above_hull_meV_per_atom": 94, "magnetic_order": "antiferromagnetic", "kind_of_order_is_decided_in_this_method": false}, "notes_on_the_results": {"notes": ["In the calculated order, spins are parallel out to 2.53 Å, and opposed in all of the Ni1–Ni2 pairs at 2.57 Å and in none of the Ni1–Ni1 pairs at 2.62 Å. An element's sites are numbered as they come in the structure. The real crystal's pattern can be another.", "Spin–orbit coupling is added to the collinear state by second variation. In r²SCAN the spin moments within atomic spheres are Ni1 ±0.26, Ni2 ±0.29, Ru ±0.11, Rh ±0.08 μB.", "The easiest direction comes out as [−0.57 0 1]. Spins along [0.48 0 1] cost 0.0040 meV per magnetic atom more, and along b, the hardest, 0.0325. The barrier between the first two is K = 0.0267 MJ/m³, to within about 0.0216 from the k-points and how they are summed. K is too near its error, so which direction is easier isn't settled.", "In meV per magnetic atom, the energy along [0.48 0 1] less that along [−0.57 0 1] is made of +0.0064 from spin–orbit coupling in second variation with smearing, −0.0023 from removing the smearing and −0.0001 from the dipolar fields between the atoms (without a sample's shape). Half the change in each element's spin–orbit energy is Ni +0.0088, Ru −0.0044, Rh +0.0022. That splits what two elements cause together equally between them, and would add up to the first part if second order were exact.", "Orbital moments are means over a site's atoms, projected on orthogonalised (Löwdin) atomic orbitals, in second variation, and positive where parallel to the atom's spin.", "The dipolar part is summed over the spin density of the run without spin–orbit coupling. It leaves out each atom's field on itself, taking an atom to be all the points that lie nearest to it.", "In its projected form, r²SCAN sees the spin density only along the direction that is being tested, so a tilt of the spins away from that direction has no exchange field. Symmetry lets the spins cant when they lie along some of these directions. The projected form leaves out the energy of that canting, which can exceed the whole anisotropy, and reverse its sign.", "The finest k-mesh has 3,456 points. The directions' energies are summed on it by tetrahedra, which have no smearing but converge more slowly with the k-mesh. The density, the spin and orbital moments and the elements' shares have a Gaussian smearing of 0.1 eV. The PAW data and the cutoff, of 528 eV, are the defaults of the DFT code.", "The remaining notes are on the crystal's structure and ground state.", "The magnetic order is undecided, since the lowest states are too close to rank with confidence. Only some starts reach its moments, and DFT often gives such a metal moments that the real one lacks, so this one's may not be real."]}, "run_times": {"this_property": ["r²SCAN single point (8 atoms, 432 k-points, spin-polarised): 28 s on 8 vCPUs (Intel Xeon).", "NumPy and SciPy, dipolar sum over the spin density: 2 s on 8 vCPUs (Intel Xeon).", "r²SCAN single point with force-theorem magnetic anisotropy, continued from the converged state (8 atoms, 432 k-points, 3,456-point k-mesh for the non-self-consistent bands, spin-polarised): 6.8 min on 8 vCPUs (Intel Xeon).", "Together these used 58 vCPU-minutes."]}}